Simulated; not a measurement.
{"formula": "Ag3Ni2F7", "space_group": "I4/mmm", "property": "magnetic ground state among collinear orders", "method": {"name": "r²SCAN+U (U = 2.4 eV on Ni)", "program": "dft", "known_error": "On oxides and halides with a U in our tests, it told rightly whether a magnet has a net moment or is an antiferromagnet in 158 of 184, missed measured ordered moments by 0.3 μB on average, and gave an order to 10 of 11 that really have none. Its competing phases and elements may have used one too. Put on one zero, their energies agreed within 0.13 meV per atom in nine of ten, but about one magnetic run in fifty ended in another state."}, "notes": ["The moments are spins alone, and a site's is that within a sphere whose radius is about 0.4 of its atom's shortest bond.", "In our tests on five chlorides and bromides, the gap in r²SCAN with a U was up to 1.5 eV too narrow. We have tested no fluoride, whose gap may be several eV too narrow."], "caution": "Some of these results are doubtful; see the notes after them.", "structure": {"cell": {"a": 3.945, "c": 19.953}, "sites": [["Ag", "2a", 0, 0, 0], ["Ag", "4e", 0, 0, 0.1868], ["Ni", "4e", 0, 0, 0.4003], ["F", "2b", 0, 0, 0.5], ["F", "4e", 0, 0, 0.3011], ["F", "8g", 0, 0.5, 0.0971]], "relaxed_in": "r²SCAN+U (U = 2.4 eV on Ni)", "starting_structure": "a calculated one from the Alexandria database"}, "values": {"magnetic_order": "antiferromagnetic", "kind_of_order_is_decided_in_this_method": true, "net_moment_μB_per_formula_unit": 0.0, "site_moments_μB": {"Ni": [1.72, -1.72]}, "list_of_orders": [{"order": "the ground state's order (spins opposed in all of the Ni–Ni pairs at 3.95 Å, all at 3.99 Å and half at 6.60 Å)", "energy_meV_per_magnetic_atom": -65}, {"order": "spins opposed in all of the Ni–Ni pairs at 3.95 Å, none at 3.99 Å and half at 6.60 Å", "energy_meV_per_magnetic_atom": -53}, {"order": "spins opposed in half of the Ni–Ni pairs at 3.95 Å, all at 3.99 Å and half at 6.60 Å", "energy_meV_per_magnetic_atom": -40}, {"order": "spins opposed in half of the Ni–Ni pairs at 3.95 Å, none at 3.99 Å and half at 6.60 Å", "energy_meV_per_magnetic_atom": -27}, {"order": "parallel spins", "energy_meV_per_magnetic_atom": 0}]}, "ground_state": {"method": "r²SCAN+U", "program": "dft", "energy_above_hull_meV_per_atom": 33}, "notes_on_the_results": {"notes": ["By their coarse meshes of k-points, the list's energies can be several meV off.", "Spins are opposed in all of the Ni–Ni pairs at 3.94 Å and in all at 3.98 Å. The pairs that F bridges at over 140° are Ni–F–Ni at 3.94 Å (177°) and 3.98 Å (180°), all opposed.", "This is the lowest state found from nine collinear starts. The list's distances and energies, per Ni, are from rougher runs with fewer k-points, on the structure relaxed from parallel spins. With the two compared states relaxed and with the full k-points, this state lies 66 meV per Ni below parallel spins. The list leaves out further states, from −13.3 up."]}}